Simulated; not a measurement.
{"formula": "Cd5TeS4", "space_group": "I-4m2", "property": "point defect", "of": {"defect": "Cr on Cd's site", "site": ["Cd", "2a", 0, 0, 0]}, "method": {"name": "r²SCAN+rVV10 supercell at one k-point, searched from several starting structures in PBEsol, corrected for its size, and set against HSE06's band edges", "program": "VASP 6.6.1, with our DFT code for the band edges and the permittivity, and pydefect 0.10.1 for the correction", "known_error": "Twenty-nine levels of Ti to Cu, nearly all in tetrahedral semiconductors, were 0.2 eV from measured ones on average, but both in gaps of over 3.5 eV were 0.8 too high; formation energies were 0.5 eV off for Schottky and Frenkel pairs, nearly all in halides, and a like calculation of neutral oxygen vacancies was 0.8 eV off."}, "notes": ["Charges from +4 to −2 were calculated, in a supercell of 50 atoms whose images lie 9.5 Å apart. There, at one mean-value k-point, away from Γ, VASP relaxed 38 defect structures with PBEsol, and then, with r²SCAN+rVV10, the best at each charge that the defect held. A relaxation stops, often at its first step in the second functional, once it is predicted to gain under 4 meV more in the first or 8 meV in the second, and that gain is counted. One that runs out of steps may have up to 50 meV left. The size correction (after Kumagai and Oba) uses a static permittivity of 9.4 to 9.6 by axis. Of three sites it is on the one that is lowest at a charge of +4, by 0.08 and 0.14 eV in PBEsol. Its other charges were started only there, and on another site its levels may differ.", "Where Cr has a partly filled d or f shell, its levels are less sure, since r²SCAN misplaces such a shell.", "Only the nearest neighbours are listed, so longer bonds may be left out.", "The remaining notes are on the crystal's structure and ground state.", "Without spin–orbit coupling, a narrow gap in r²SCAN+rVV10 of a compound of Sb, Te, Hg or Tl can be too wide as well as too narrow.", "With spin–orbit coupling a gap in r²SCAN+rVV10 is usually too narrow, so it needn't be nearer the real one than the gap without."], "caution": "Some of these results are doubtful; see the notes after them.", "structure": {"cell": {"a": 4.256, "c": 29.538}, "sites": [["Cd", "2a", 0, 0, 0], ["Cd", "4e", 0, 0, 0.1896], ["Cd", "4e", 0, 0, 0.4056], ["Te", "2c", 0, 0.5, 0.25], ["S", "4f", 0, 0.5, 0.0472], ["S", "4f", 0, 0.5, 0.6418]], "relaxed_in": "r²SCAN+rVV10", "starting_structure": "a calculated one from the Materials Project"}, "values": {"host_band_gap_eV": 1.38, "stable_charges": [1, 0], "transition_levels": [{"charges": "+1/0", "above_valence_band_eV": 0.4, "below_conduction_band_eV": 0.98}], "formation_energy_with_fermi_level_at_valence_band_top_eV": {"+2": 0.81, "+1": 0.52, "0": 0.93, "-1": 2.7}, "formation_energy_with_fermi_level_in_mid_gap_eV": 0.93, "growth_for_these_energies": {"favours_the_defect": "most", "chemical_potentials_from_elements_at_0_K_eV": {"Cr": -0.42, "Cd": 0.0}, "in_equilibrium_with": ["the phases into which the crystal would decompose, in its place", "elemental Cd", "solid CdS from the Materials Project", "solid CdCr₂S₄ from the Materials Project"]}, "unpaired_electrons": {"+1": 3, "0": 4}, "capture_of_a_carrier": {"charge_before": 1, "captures": "electron", "zero_phonon_line_eV": 0.98, "relaxation_energy_eV": 0.39, "mean_phonon_energy_meV": 33, "huang_rhys_factor": 12.0, "classical_barrier_to_nonradiative_capture_eV": 0.22, "emission_peak_if_radiative_eV": 0.59, "emission_width_at_300_K_eV": 0.35}}, "ground_state": {"method": "r²SCAN+rVV10", "program": "our DFT code", "energy_above_hull_meV_per_atom": 23, "magnetic_order": "none"}, "notes_on_the_results": {"notes": ["Aligned by the mean electrostatic potential, HSE06's valence-band top lies 0.24 eV below r²SCAN+rVV10's, and its conduction-band bottom 0.24 eV above r²SCAN+rVV10's, whose gap is 0.89 eV with the supercell's settings. These values leave out spin–orbit coupling, which narrows the ground state's gap by 0.15 eV. Unless it is said below, a deep level stays put while those edges move, so its depth changes by that edge's shift.", "No negative state was found to be stable in the gap (though the crossing (0/−1) lies only 0.39 eV inside the conduction band).", "At a charge of +1, with three unpaired electrons and 91% of the atoms' spin on one Cr, it has 4 S at 2.32 Å, where Cd had 4 S at 2.54 Å. At a charge of 0, with four unpaired electrons and 94% of the atoms' spin on one Cr, it has 4 S at 2.39 Å, where Cd had 4 S at 2.54 Å.", "These energies put the crystal 23 meV per atom above its competing phases of other formulas, which is within the functional's error, so it is taken as level with them, which narrows the chemical potentials' range or fixes them.", "At a charge of +1 the defect can capture an electron from the conduction-band bottom, which frees 0.98 eV. The atoms then move, by 3.0 amu^½ Å in mass-weighted distance, and give 0.39 eV to phonons, so the emission peaks at 0.59 eV. Of that relaxation, 0.09 eV is the correction for the cell's size, mostly for the ions' polarisation beyond it. The motion and its forces are only those within the cell. By the forces that set off that motion, the phonons' mean energy is 33 meV, and so the Huang–Rhys factor is 12. That makes the band 0.27 eV wide at half its height in the cold, and 0.35 eV at 300 K. The two states' parabolas cross 0.22 eV up, which is the classical barrier to capture without light. Any error in HSE06's gap passes into these energies. Stiff modes rule the phonons' mean energy, so the Huang–Rhys factor is a lower bound. This isn't the light of a transition within Cr's own d or f shells, which wasn't calculated. In our tests in GaN, this method's emission peaks were 0.15 to 0.9 eV too low.", "These numbers aren't settled, and are only for information. With the Fermi level at the valence-band top, the formation energy came out at 3.47 eV at a charge of +4.", "The remaining notes are on the crystal's structure and ground state.", "Learned potentials relaxed some other structures of this formula and put them higher, and DFT didn't calculate them, so one may still be lower."]}, "run_times": {"this_property": ["Our DFT code, r²SCAN single point, 2 runs (10 atoms): 16 s (49 k-points) and 19 s (144 k-points) on 4 vCPUs.", "Our DFT code, r²SCAN single point with band energies, 2 runs (10 atoms, 100 k-points): 25 s (bands at 16 k-points) and 37 s (bands at 75 k-points) on 4 vCPUs (AMD EPYC).", "Our DFT code, HSE06 single point with band energies (10 atoms, 81 k-points, bands at 1 k-point): 1.8 min on 16 vCPUs (Intel Xeon).", "Our DFT code, r²SCAN single point with band energies (10 atoms, 81 k-points, bands at 4 k-points): 7 s on 4 vCPUs (AMD EPYC 9R45).", "Our DFT code, r²SCAN DFPT Γ-point phonons, permittivity and Born charges with their ground state (10 atoms, 100 k-points, 675-point k-mesh for the density and further k-points of its own for the field's response): 9 s on one H100 GPU.", "pydefect, finite-size charge corrections, 40 runs: 2 to 4 s each on 4 vCPUs, summing to 95 s.", "Its runs, timed or not, include those on the perfect crystal, and any on an element, but not those behind its hull of competing phases."]}}